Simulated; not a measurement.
{"formula": "V2O5", "space_group": "Pmmn", "property": "orbital make-up of the electronic states", "method": {"name": "r²SCAN+rVV10, with Löwdin's projections of the states", "program": "our DFT code", "known_error": "In our tests on 61 crystals, our DFT code and VASP agreed within 0.05 eV on a centre and 1 point on a share nine times in ten, but another choice of orbitals often changes a share by 10 to 60% of itself, and typically moves a centre by 0.1 eV, or by 0.3 for an early metal's d and 0.7 for a metal's p."}, "notes": ["Our DFT code projects the states on free atoms' orbitals, made orthogonal by Löwdin's method, and our own script averages over energy, so counts and shares are approximate.", "A shell's centre is the mean energy of the middle 80% of its filled states, over all its element's atoms, and its marks are the means around their 10% and 90% points. Its count includes its share of the bonds, so a formally empty shell has one too.", "What a shell has below the lowest energy that is counted, as in the 2s bands of N, O and F, is left out, so its count can be short.", "Energies are from the valence-band top, and states are counted down to −12 eV. A shell may have gaps between its marks, so its centre is a mean and needn't be a level. Weight in a distant band can pull a mark far out, and the centre too.", "The shares of the highest filled and the lowest empty state are means over any states that are degenerate with them. Those within 0.3 eV can differ, since a flatter band nearby can outweigh that state.", "The rest of the states lies in shells that aren't named, such as most elements' outer s, or in no orbital, as between the atoms. Most metals' empty p shells aren't projected on, so their neighbours' counts and shares take in part of that weight.", "The remaining notes are on the crystal's structure and ground state.", "A real form can lie above another if it is made at high pressure or temperature. DFT can also misrank two forms, as r²SCAN puts rutile above anatase, and hcp Co above bcc.", "In our tests on thirteen oxides of pentavalent V, the gap in r²SCAN was from 13% narrower than the measured one to 30% wider, and more often wider."], "caution": "The crystal's structure or ground state is in some doubt; see the notes after the results.", "structure": {"origin_choice": 2, "cell": {"a": 3.535, "b": 11.563, "c": 4.222}, "sites": [["V", "4e", 0.25, 0.1018, 0.1119], ["O", "2a", 0.25, 0.25, 0.0065], ["O", "4e", 0.25, 0.1032, 0.4853], ["O", "4e", 0.25, 0.5687, 0.9962]], "relaxed_in": "r²SCAN+rVV10", "starting_structure": "a measured one from the Crystallography Open Database"}, "values": {"filled_shells": {"V 3d": {"electrons_per_atom": 2.9, "centre_eV": -3.29, "lower_mark_eV": -4.8, "upper_mark_eV": -1.6}, "O 2p": {"electrons_per_atom": 4.7, "centre_eV": -2.37, "lower_mark_eV": -4.6, "upper_mark_eV": -0.5}}, "shares_within_0.3_eV_of_the_valence_band_top_percent": {"O 2p": 96, "V 3d": 3, "the rest": 2}, "shares_within_0.3_eV_of_the_conduction_band_bottom_percent": {"V 3d": 89, "O 2p": 10, "the rest": 1}, "shares_of_the_highest_filled_state_percent": {"O 2p": 98, "V 3d": 1, "the rest": 1}, "shares_of_the_lowest_empty_state_percent": {"V 3d": 95, "O 2p": 5}}, "ground_state": {"method": "r²SCAN+rVV10", "program": "our DFT code", "energy_above_hull_meV_per_atom": 13, "magnetic_order": "none"}, "notes_on_the_results": {"notes": ["The remaining notes are on the crystal's structure and ground state.", "The crystal's relaxation began in space group Pmn2_1 with 14 atoms in the primitive cell, and ended within 0.03 Å of the higher symmetry of space group Pmmn.", "The crystal lies 13 meV per atom above another structure of this formula, one from our own calculations in space group P4/n."]}, "run_times": {"this_property": ["Our DFT code, r²SCAN+rVV10 single point with density of states (14 atoms, 126 k-points, 1,040-point k-mesh for the density of states): 21 s on 16 vCPUs (Intel Xeon)."]}}